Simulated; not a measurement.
{"formula": "CaO2", "space_group": "C2/c", "property": "point defect", "of": {"defect": "F on O's site"}, "method": {"name": "DD-RSH-CAM supercell at one k-point, with the atoms held where r²SCAN left them after a search in PBEsol, and corrected for its size", "program": "VASP 6.6.1, with our DFT code for the band gap and the permittivities, and pydefect 0.10.1 for the correction", "known_error": "Seventeen donors' levels were 0.19 eV from measured ones on average, but the six deeper than 0.1 eV were 0.4 off and the worst 1.7."}, "notes": ["Charges from +1 to −1 were calculated, in a supercell of 72 atoms whose images lie 10.6 Å apart. There, at one mean-value k-point, away from Γ, VASP relaxed eleven defect structures with PBEsol, and then, with r²SCAN, the best at each charge that the defect held. A relaxation stops, often at its first step in the second functional, once it is predicted to gain under 4 meV more in the first or 8 meV in the second, and that gain is counted. One that runs out of steps may have up to 50 meV left. The size correction (after Kumagai and Oba) uses a static permittivity of 7.7 to 9.2 by axis.", "VASP then ran DD-RSH-CAM on four of the defect's structures and on the perfect cell, with the atoms held. Those are the states that were stable in r²SCAN or might become so, and the hybrid hasn't tested any other charge. The valence-band top is the perfect cell's highest level, moved by r²SCAN's step from its k-point to the true top, and the gap of 7.6 eV is DD-RSH-CAM's by our DFT code. DD-RSH-CAM's share of exact exchange falls from 100% at short range to 31% at long range, which is the inverse of the crystal's electronic permittivity, and is half way between at 0.3 Å.", "Only the nearest neighbours are listed, so longer bonds may be left out.", "The remaining notes are on the crystal's structure and ground state.", "The gap in r²SCAN is typically 20 to 30% too narrow, by our tests."], "caution": "Some of these results are doubtful; see the notes after them.", "structure": {"cell": {"a": 6.768, "b": 3.636, "c": 6.995, "beta": 118.15}, "sites": [["Ca", "4e", 0, 0.1422, 0.25], ["O", "8f", 0.2434, 0.1434, 0.0879]], "relaxed_in": "r²SCAN", "starting_structure": "a calculated one from the Open Quantum Materials Database"}, "values": {"host_band_gap_eV": 7.58, "stable_charges": [1, 0, -1], "transition_levels": [{"charges": "+1/0", "above_valence_band_eV": 2.1, "below_conduction_band_eV": 5.47}, {"charges": "0/-1", "above_valence_band_eV": 3.28, "below_conduction_band_eV": 4.29}]}, "ground_state": {"method": "r²SCAN", "program": "our DFT code", "energy_above_hull_meV_per_atom": 0, "magnetic_order": "none"}, "notes_on_the_results": {"notes": ["As the Fermi level rises through the gap, the defect's charge goes from +1 to 0, then −1. (+1/0) lies 2.10 eV above the valence-band top and 5.47 eV below the conduction-band bottom. (0/−1) lies 3.28 eV above the valence-band top and 4.29 eV below the conduction-band bottom.", "Counting from the valence-band top, the study from r²SCAN's energies, in HSE06's gap of 5.2 eV, has (+1/0) unsettled at 0.26 eV; (0/−1) at 1.94 eV. That puts (0/−1) 3.23 eV below HSE06's conduction-band bottom. That study's energy at a charge of 0 isn't plain r²SCAN's, whose self-interaction tends to spread a carrier. The trapped hole's energy is taken from its orbital, as calculated in the same structure without that carrier.", "At a charge of +1, it has 4 Ca at 2.36 to 2.45 Å and 2 O at 2.69 to 2.84 Å, where O had 2 O at 1.49 to 2.88 Å and 4 Ca at 2.40 Å, and one O atom has moved 1.3 Å away from the defect's site. At a charge of 0, with one unpaired electron and 85% of the atoms' spin on one O, it has 2 O at 2.24 to 2.68 Å and 4 Ca at 2.25 to 2.46 Å, where O had 2 O at 1.49 to 2.88 Å and 4 Ca at 2.40 Å, and lies 0.3 Å off the site. At a charge of −1, it has 4 Ca at 2.18 to 2.56 Å and 2 O at 2.44 to 2.56 Å, where O had 1 O at 1.49 Å and 2 Ca at 2.39 Å, and lies 0.6 Å off the site.", "At a charge of +1, DD-RSH-CAM leaves a force of 2.5 eV/Å, net of any in the perfect cell, on an atom, so that state might gain up to some tenths of an eV by relaxing. With self-interaction taken out, the study in r²SCAN traps a hole 1.94 eV from the valence-band top, at a charge of 0. Methods can differ by half an eV or more on such a carrier, even on one structure.", "In the study in r²SCAN, the last hole at a charge of +1 is bound hardly more deeply, if at all, than one that traps itself in the perfect crystal, which gains 0.79 eV with its self-interaction avoided. So it may belong or pass to the host, and that charge may not be stable. In our tests on nine oxides of Zn, Cd or main-group metals, DD-RSH-CAM's gap was always wider than the measured one, by 0.7 eV on average. So this gap may be too wide, and levels may lie nearer one edge or both than is given.", "Another form of this crystal is 4 meV per atom lower, so this one may be unstable to a distortion that this supercell can't hold."]}, "run_times": {"this_property": ["Our DFT code, r²SCAN DFPT permittivity and Born charges with their ground state (6 atoms, 128 k-points, further k-points of its own for the field's response): 8 s on 16 vCPUs (AMD EPYC).", "Our DFT code, RPA@r²SCAN dielectric matrix at one q-point with its ground state (6 atoms, 9 k-points, 681 empty bands, 150 eV screening cutoff): 7 s on 4 vCPUs (AMD EPYC).", "Our DFT code, DD-RSH-CAM single point (6 atoms, 64 k-points): 13 s on 16 vCPUs (AMD EPYC).", "Our DFT code, DD-RSH-CAM's screened stand-in single point with band energies (6 atoms, 64 k-points, bands at 2 k-points): 11 s on 16 vCPUs (Intel Xeon).", "Our DFT code, r²SCAN single point (6 atoms, 128 k-points): 6 s on 4 vCPUs (AMD EPYC).", "Our DFT code, HSE06 single point with band energies (6 atoms, 64 k-points, bands at 2 k-points): 16 s on 16 vCPUs (AMD EPYC).", "Our DFT code, r²SCAN single point with band energies (6 atoms, 256 k-points, bands at 4 k-points): 6 s on 4 vCPUs (AMD EPYC).", "Our DFT code, r²SCAN DFPT Γ-point phonons, permittivity and Born charges with their ground state (6 atoms, 128 k-points, further k-points of its own for the field's response): 12 s on 16 vCPUs (AMD EPYC).", "pydefect, finite-size charge corrections, 26 runs: 2 to 4 s each on 4 vCPUs, summing to 75 s.", "Its runs, timed or not, include those on the perfect crystal, and the semilocal search for the defect's structures."]}}